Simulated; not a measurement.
{"material": "amorphous SiO₂/largely crystalline HfO₂ with an oxide layer of 50% Ge and 50% Zr", "family": "dipole layers between amorphous silica and largely crystalline hafnia", "design": {"dopant": "Ge", "codopant": "Zr", "share": 50}, "added_cations_1e14_per_cm2": {"Ge": 3.63, "Zr": 3.63}, "method": "Learned potentials made this structure. NEP89 quenched the two films, and PET-MAD relaxed them, and then, with every mass set to 25 u, melted the middle of the stack at 5000 K, held it at 3200 K for 4.5 ps, cooled it to 1400 K in 9 ps and then to 100 K, and relaxed it. r²SCAN at 500 eV (PAW, Γ point, dipole correction) then relaxed it for up to 12 steps, towards 0.12 eV/Å. Atoms tagged 0 stayed where the potentials put them, and those tagged 2 moved as one body. The undoped stacks' and crystalline oxides' values were calculated beforehand in the DFT code, with the same PAW files. A threshold shift is the vacuum step of a blank, which is the same stack with a layer of HfO₂, less this stack's.", "check_against_measurements": "This method missed its check: for six elements, differences between mean shifts were 0.32 V off, where 0.25 was allowed and predicting no change gives 0.44. That supports a large change's direction, and not its size. The other quantities are unchecked. No measured shift was compared for Ge. No measured shift was compared for Zr.", "limits": "There is no silicon channel, gate metal or fixed charge, and the layer was put at the interface by hand. The potentials have no explicit long-range electrostatics. PET-MAD's energies favour large dipoles more than r²SCAN's do, so it probably exaggerates differences between layers. The slab's free faces can set its gap. The melt's height is fixed by an assumed volume for each oxide, which the added thickness mostly repeats.", "note": "This is one small glass. Its step scatters from glass to glass by 0.6 to 1.2 V, depending on the layer, so only the mean of many is a prediction. A state's shares are as the DFT code divides it among the atoms, and another division would give other shares.", "zero_of_the_shifts": "The blank only adds HfO₂ to HfO₂, which should shift nothing, yet its vacuum step lies 0.26 ± 0.05 V from that of the stack with no layer, for an unknown cause. So the zero of these shifts is unsure by about that much, and those from the blank were mostly more negative than the measured ones. This layer's mean shift is negative from the blank and positive from the stack with no layer, so the calculation doesn't show which way it moves a threshold.", "threshold_shift_of_all_cells_V": {"mean": -0.046, "standard_error": 0.062, "cells": 127, "mean_from_the_stack_with_no_layer": 0.218}, "r2SCAN": {"vacuum_step_hafnia_less_silica_eV": -1.717, "slab_gap_eV": 4.292, "highest_filled_state_shares": {"O": 0.97, "Si": 0.02, "Hf": 0.0, "Zr": 0.0, "Ge": 0.0}, "lowest_empty_state_shares": {"O": 0.44, "Si": 0.0, "Hf": 0.53, "Zr": 0.03, "Ge": 0.0}, "threshold_shift_V": 0.949, "largest_force_left_eV_per_angstrom": 0.096, "dopants": {"Ge": {"effective_coordination_number": 3.99, "oxygen_bond_angstrom": 1.747, "share_of_its_oxygens_on_Si": 0.6, "share_of_its_oxygens_on_Hf": 0.2}, "Zr": {"effective_coordination_number": 4.75, "oxygen_bond_angstrom": 2.048, "share_of_its_oxygens_on_Si": 0.33, "share_of_its_oxygens_on_Hf": 0.61}}, "Si_O_Si_bridges": 38, "oxygens_on_one_Si": 20, "O_O_bonds": 0}, "structure_from_the_learned_potentials": {"cell_angstrom": [10.5, 10.5, 29.0], "elements": "O Si Si O O Si Si O O Si O O O O O O Si Si O O O O O Si O O O O O Si O O Si Si Si O O O O O Si O Si O O Si O Si O O O O O O Si Si Si O Si O Si O O O O O Si Si Si O O O O O Hf O O O O O Hf O Hf O Hf O O O O Hf O O O O O Hf O Hf Hf O Hf O O Hf Hf O O O O Hf O O Hf O O Hf Hf O Hf Hf O Hf Hf O O O Hf O O O O Hf O Hf O O Hf Hf O O O O O O Zr O O O O Zr O O O Ge Ge Ge O O O Zr O O O O Ge Zr O O", "tags": "100010010110110111110011000011111010011100101100100110011100101100100111222212212121221211222221122221211212112212211212111111212112211222111111111111111111111111111111", "positions_angstrom": [[1.155, 3.464, 10.701], [0.858, 0.258, 6.455], [0.683, 7.931, 6.107], [0.767, 7.976, 7.738], [5.058, 2.849, 11.58], [5.648, 7.048, 6.362], [1.409, 3.101, 6.52], [4.788, 7.596, 17.446], [6.904, 7.275, 5.31], [2.24, 0.956, 11.736], [9.939, 8.639, 12.295], [8.52, 2.298, 7.983], [5.666, 0.213, 11.616], [2.946, 10.041, 12.064], [2.857, 6.079, 7.827], [3.227, 7.446, 12.116], [4.179, 6.13, 11.877], [6.197, 1.723, 11.52], [7.667, 5.372, 11.826], [1.952, 8.745, 9.983], [10.346, 3.455, 6.262], [1.143, 9.414, 5.573], [8.944, 4.562, 14.248], [10.063, 9.978, 11.369], [4.306, 6.373, 5.706], [8.108, 4.556, 6.761], [7.948, 8.412, 7.394], [8.141, 2.042, 5.51], [6.729, 8.323, 11.667], [7.906, 2.821, 9.379], [8.964, 3.632, 10.303], [3.231, 4.791, 12.2], [5.288, 9.064, 16.968], [8.178, 8.204, 5.774], [5.889, 9.354, 10.76], [1.36, 10.481, 7.978], [1.685, 6.778, 5.579], [2.658, 1.496, 10.239], [6.67, 9.55, 9.386], [1.951, 5.999, 10.183], [8.206, 0.493, 6.063], [6.148, 6.028, 7.51], [8.19, 0.886, 13.295], [6.993, 0.261, 7.158], [9.014, 1.402, 14.53], [3.084, 8.729, 11.129], [1.627, 2.932, 8.107], [8.802, 3.104, 6.586], [10.107, 9.617, 9.776], [5.395, 8.51, 7.091], [6.852, 3.969, 9.012], [8.678, 0.235, 11.868], [4.501, 6.102, 10.249], [9.749, 0.4, 6.577], [2.838, 5.842, 6.233], [2.221, 2.929, 9.595], [8.675, 5.24, 10.578], [6.761, 8.886, 16.306], [6.639, 9.308, 7.826], [1.596, 1.596, 5.887], [0.042, 4.74, 14.411], [2.412, 4.269, 5.947], [4.458, 8.83, 10.304], [7.082, 1.721, 10.18], [9.667, 7.594, 5.584], [8.064, 9.692, 5.068], [3.255, 5.55, 9.33], [0.899, 9.18, 8.828], [7.376, 5.182, 8.078], [8.278, 5.984, 9.159], [0.844, 5.092, 13.056], [3.469, 3.941, 9.387], [4.546, 6.58, 22.12], [4.216, 8.33, 23.931], [3.068, 10.08, 23.505], [7.025, 4.83, 23.885], [7.636, 6.935, 14.352], [9.47, 8.333, 23.928], [7.068, 10.084, 21.925], [5.836, 5.016, 20.324], [0.404, 1.33, 22.399], [3.111, 5.395, 16.304], [5.661, 4.83, 22.407], [0.496, 10.096, 18.44], [3.071, 3.08, 23.503], [1.773, 4.836, 23.881], [6.819, 6.492, 18.426], [7.074, 6.574, 21.923], [5.739, 1.3, 20.137], [6.748, 3.181, 19.784], [4.544, 3.08, 22.112], [4.542, 10.083, 22.121], [9.795, 6.584, 22.115], [1.772, 1.33, 23.871], [9.469, 4.836, 23.932], [2.069, 9.953, 19.728], [3.179, 1.506, 19.582], [8.324, 6.581, 23.508], [5.659, 1.333, 22.41], [9.467, 1.326, 23.927], [8.322, 3.082, 23.513], [4.395, 9.784, 15.818], [1.818, 3.084, 21.919], [2.093, 3.272, 19.812], [1.185, 2.094, 16.296], [7.074, 3.081, 21.927], [8.153, 1.463, 19.81], [9.794, 3.084, 22.123], [0.74, 1.335, 20.338], [7.081, 10.057, 19.746], [9.788, 10.081, 22.11], [7.028, 8.33, 23.877], [9.788, 8.39, 18.486], [1.818, 10.078, 21.918], [1.823, 6.58, 21.919], [8.02, 0.433, 16.145], [8.008, 6.216, 19.99], [4.213, 1.335, 23.931], [4.74, 6.818, 19.385], [3.071, 6.58, 23.506], [0.737, 4.688, 20.362], [4.576, 1.359, 18.12], [1.472, 6.509, 19.755], [9.029, 7.564, 16.851], [3.112, 7.989, 19.76], [0.966, 2.801, 18.223], [0.409, 4.835, 22.404], [2.216, 8.111, 15.49], [1.775, 8.332, 23.875], [8.321, 4.28, 19.559], [3.102, 5.198, 19.413], [8.322, 10.08, 23.507], [7.025, 1.335, 23.886], [7.252, 6.926, 16.484], [5.761, 8.279, 20.317], [4.215, 4.826, 23.926], [0.408, 8.334, 22.4], [5.657, 8.332, 22.407], [9.715, 1.562, 16.842], [2.984, 10.149, 17.857], [8.458, 10.141, 18.071], [0.677, 8.432, 20.281], [8.326, 8.425, 19.909], [2.678, 2.043, 12.875], [7.028, 5.053, 13.711], [0.392, 5.957, 15.451], [1.283, 7.187, 17.825], [9.849, 6.506, 19.296], [1.633, 0.349, 15.472], [9.868, 1.32, 18.823], [6.308, 5.156, 15.812], [3.354, 2.376, 16.729], [6.473, 1.373, 16.646], [3.897, 3.29, 12.82], [1.79, 6.592, 16.257], [1.01, 5.093, 11.34], [10.041, 5.955, 10.975], [4.783, 3.539, 14.304], [5.374, 5.976, 12.914], [4.566, 4.064, 16.273], [0.794, 3.427, 15.009], [7.116, 2.03, 12.846], [7.582, 10.012, 14.062], [5.565, 10.008, 18.289], [2.661, 9.661, 16.154], [8.096, 8.342, 13.017], [5.372, 3.28, 18.174], [0.666, 0.594, 11.763]]}, "structure_after_r2SCAN": {"cell_angstrom": [10.5, 10.5, 29.0], "elements": "O Si Si O O Si Si O O Si O O O O O O Si Si O O O O O Si O O O O O Si O O Si Si Si O O O O O Si O Si O O Si O Si O O O O O O Si Si Si O Si O Si O O O O O Si Si Si O O O O O Hf O O O O O Hf O Hf O Hf O O O O Hf O O O O O Hf O Hf Hf O Hf O O Hf Hf O O O O Hf O O Hf O O Hf Hf O Hf Hf O Hf Hf O O O Hf O O O O Hf O Hf O O Hf Hf O O O O O O Zr O O O O Zr O O O Ge Ge Ge O O O Zr O O O O Ge Zr O O", "tags": "100010010110110111110011000011111010011100101100100110011100101100100111222212212121221211222221122221211212112212211212111111212112211222111111111111111111111111111111", "positions_angstrom": [[1.214, 3.467, 10.688], [0.858, 0.258, 6.455], [0.683, 7.931, 6.107], [0.767, 7.976, 7.738], [5.1, 2.831, 11.542], [5.648, 7.048, 6.362], [1.409, 3.101, 6.52], [5.012, 7.543, 17.356], [6.904, 7.275, 5.31], [2.294, 0.941, 11.71], [9.968, 8.653, 12.262], [8.52, 2.298, 7.983], [5.69, 0.195, 11.608], [2.985, 10.02, 12.05], [2.857, 6.079, 7.827], [3.332, 7.436, 12.102], [4.268, 6.107, 11.863], [6.23, 1.701, 11.502], [7.78, 5.413, 11.823], [1.942, 8.74, 9.997], [10.346, 3.455, 6.262], [1.143, 9.414, 5.573], [9.054, 4.531, 14.255], [10.098, 9.987, 11.331], [4.306, 6.373, 5.706], [8.108, 4.556, 6.761], [7.948, 8.412, 7.394], [8.141, 2.042, 5.51], [6.719, 8.304, 11.65], [7.916, 2.827, 9.375], [8.984, 3.636, 10.287], [3.308, 4.778, 12.202], [5.489, 9.019, 16.881], [8.178, 8.204, 5.774], [5.892, 9.341, 10.742], [1.36, 10.481, 7.978], [1.685, 6.778, 5.579], [2.714, 1.493, 10.218], [6.691, 9.552, 9.383], [2.045, 6.013, 10.199], [8.206, 0.493, 6.063], [6.148, 6.028, 7.51], [8.254, 0.87, 13.231], [6.993, 0.261, 7.158], [9.12, 1.378, 14.438], [3.108, 8.708, 11.112], [1.627, 2.932, 8.107], [8.802, 3.104, 6.586], [10.1, 9.617, 9.745], [5.395, 8.51, 7.091], [6.852, 3.969, 9.012], [8.726, 0.272, 11.787], [4.58, 6.078, 10.23], [9.749, 0.4, 6.577], [2.838, 5.842, 6.233], [2.267, 2.922, 9.575], [8.736, 5.253, 10.541], [6.971, 8.846, 16.237], [6.639, 9.308, 7.826], [1.596, 1.596, 5.887], [0.158, 4.714, 14.378], [2.412, 4.269, 5.947], [4.461, 8.839, 10.253], [7.107, 1.713, 10.162], [9.667, 7.594, 5.584], [8.064, 9.692, 5.068], [3.317, 5.548, 9.316], [0.899, 9.18, 8.828], [7.376, 5.182, 8.078], [8.292, 5.986, 9.138], [0.892, 5.149, 13.012], [3.511, 3.936, 9.352], [4.752, 6.513, 22.022], [4.422, 8.262, 23.833], [3.273, 10.013, 23.407], [7.231, 4.763, 23.786], [7.725, 6.89, 14.304], [9.675, 8.266, 23.83], [7.273, 10.016, 21.827], [6.025, 4.94, 20.233], [0.61, 1.263, 22.3], [3.275, 5.359, 16.244], [5.866, 4.762, 22.308], [0.707, 10.046, 18.335], [3.276, 3.012, 23.404], [1.978, 4.768, 23.783], [7.028, 6.434, 18.358], [7.279, 6.507, 21.825], [5.939, 1.239, 20.049], [6.966, 3.123, 19.688], [4.749, 3.013, 22.014], [4.748, 10.016, 22.022], [10.0, 6.516, 22.017], [1.977, 1.263, 23.773], [9.674, 4.768, 23.833], [2.262, 9.897, 19.629], [3.371, 1.444, 19.502], [8.529, 6.513, 23.41], [5.864, 1.265, 22.311], [9.672, 1.259, 23.828], [8.528, 3.014, 23.415], [4.609, 9.741, 15.725], [2.024, 3.017, 21.82], [2.291, 3.223, 19.71], [1.37, 2.057, 16.197], [7.28, 3.014, 21.828], [8.35, 1.412, 19.698], [10.0, 3.017, 22.024], [0.933, 1.254, 20.242], [7.293, 9.993, 19.645], [9.994, 10.013, 22.012], [7.233, 8.263, 23.778], [9.996, 8.34, 18.382], [2.024, 10.01, 21.82], [2.028, 6.512, 21.82], [8.194, 0.369, 16.058], [8.232, 6.167, 19.905], [4.418, 1.268, 23.832], [4.95, 6.752, 19.3], [3.276, 6.512, 23.408], [0.94, 4.625, 20.262], [4.777, 1.299, 18.056], [1.674, 6.451, 19.653], [9.206, 7.515, 16.763], [3.32, 7.913, 19.67], [1.156, 2.732, 18.13], [0.615, 4.767, 22.306], [2.437, 8.055, 15.384], [1.981, 8.265, 23.777], [8.535, 4.231, 19.485], [3.296, 5.117, 19.293], [8.527, 10.012, 23.409], [7.23, 1.267, 23.788], [7.431, 6.876, 16.416], [5.973, 8.208, 20.218], [4.42, 4.759, 23.827], [0.614, 8.267, 22.302], [5.862, 8.264, 22.308], [9.937, 1.475, 16.728], [3.198, 10.067, 17.768], [8.663, 10.086, 17.986], [0.882, 8.375, 20.183], [8.542, 8.372, 19.821], [2.74, 2.026, 12.849], [7.129, 4.996, 13.685], [0.551, 5.9, 15.435], [1.486, 7.18, 17.735], [10.062, 6.45, 19.191], [1.842, 0.304, 15.398], [10.076, 1.266, 18.715], [6.46, 5.094, 15.766], [3.532, 2.331, 16.682], [6.673, 1.312, 16.583], [3.963, 3.271, 12.798], [1.972, 6.559, 16.169], [1.067, 5.1, 11.303], [10.12, 5.96, 10.874], [4.878, 3.481, 14.27], [5.468, 5.922, 12.895], [4.723, 4.02, 16.23], [0.937, 3.387, 14.912], [7.153, 2.007, 12.824], [7.679, 9.979, 13.99], [5.766, 9.947, 18.21], [2.873, 9.606, 16.057], [8.134, 8.28, 12.955], [5.57, 3.214, 18.097], [0.717, 0.586, 11.724]]}, "run_times": ["melt and quench of 2 cells with the learned potential PET-MAD, 64 runs (168 atoms): 2,109 to 6,136 s each on 4 vCPUs (AMD EPYC, Intel Xeon).", "r²SCAN relaxation, 128 runs (168 atoms): 109 to 1,569 s each on 16 vCPUs (AMD EPYC, Intel Xeon).", "HSE06 single point, 4 runs (168 atoms): 424 to 1,477 s each on 16 vCPUs (AMD EPYC, Intel Xeon)."]}